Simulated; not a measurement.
{"formula": "(H3O)LiSO4", "space_group": "Pna2_1", "property": "spontaneous polarisation and its reversal", "method": {"name": "r²SCAN, by the Berry phase along a path from a relaxed non-polar structure, at 0 K", "program": "The DFT code, with our own scripts for that structure, the path, the branch and the barrier", "known_error": "In our only test against measurement of a route that moves protons, the tilting of thiourea's molecules, the polarisation was 1.9 times the measured one, and in ice a route that passes them between molecules gave one opposite to the molecules' own dipoles."}, "notes": ["The polarisation is the change from the reference, a non-polar structure halfway to the reversed crystal, on the one branch that the Berry phase follows over 8 points of a path from there to the crystal, which are interpolated and not relaxed. It is the charge that this route carries, and one that moves other atoms, or turns whole molecules, can give another size or the opposite sign.", "Protons move on this route. One that turns whole molecules or groups right over isn't tried, and may be far easier, with a polarisation of another size or the opposite sign.", "The reference was relaxed with its symmetry held, and is given with its own axes, origin and order of sites.", "The shifts of the crystal's sites run from the reference to the crystal, and are measured from the mean of the O atoms.", "The ideal field comes from the path's steepest slope of the energy against the polarisation, with the whole crystal turning over at once. Real crystals switch at far lower fields, by moving the walls between domains, if they don't break down first.", "Of six far references that were found, DFT was given only the nearest two.", "References were sought only in the crystal's primitive cell. An antipolar order that needs a larger cell wasn't tried, and could lie far lower, even below the crystal.", "The remaining notes are on the crystal's structure and ground state.", "The gap in r²SCAN is typically 20 to 30% too narrow, by our tests."], "caution": "Some of these results are doubtful; see the notes after them.", "structure": {"cell": {"a": 8.425, "b": 8.345, "c": 5.622}, "sites": [["Li", "4a", 0.1989, 0.0825, 0], ["H", "4a", 0.01, 0.1793, 0.4846], ["H", "4a", 0.0926, 0.6471, 0.923], ["H", "4a", 0.1003, 0.3388, 0.3594], ["S", "4a", 0.1891, 0.9361, 0.5024], ["O", "4a", 0.0133, 0.2995, 0.4678], ["O", "4a", 0.0221, 0.9887, 0.5301], ["O", "4a", 0.1984, 0.7753, 0.4032], ["O", "4a", 0.2319, 0.554, 0.8396], ["O", "4a", 0.2322, 0.4427, 0.2392]], "relaxed_in": "r²SCAN", "starting_structure": "a calculated one from the Materials Cloud three-dimensional crystals database, as copied in the data set Massive Atomic Diversity"}, "values": {"spontaneous_polarisation_μC_per_cm2": 12.8, "switching_barrier_upper_bound_meV_per_atom": 39.0, "polar_well_depth_upper_bound_meV_per_atom": 28.1, "ideal_switching_field_upper_bound_MV_per_cm": 168, "its_components_along_the_axes_μC_per_cm2": {"c": -12.8}, "quanta_between_branches_μC_per_cm2": {"c": 22.8}, "shifts_along_the_polarisation_Å": {"Li": -0.02, "H1": 0.06, "H2": 0.41, "H3": 0.77, "S": -0.04, "O1": 0.16, "O2": -0.19, "O3": 0.52, "O4": -0.33, "O5": -0.15}, "reference_band_gap_eV": 5.88, "reference_energy_above_the_crystal_meV_per_atom": 28.1, "reference_structure": {"space_group": "Pnma", "cell": {"a": 8.342, "b": 5.581, "c": 9.247}, "sites": [["Li", "4c", 0.2009, 0.25, 0.0989], ["H", "4c", 0.0721, 0.25, 0.6758], ["H", "4c", 0.3893, 0.25, 0.8269], ["H", "4c", 0.4792, 0.25, 0.5928], ["S", "4c", 0.2891, 0.25, 0.4389], ["O", "4c", 0.2923, 0.25, 0.2832], ["O", "4c", 0.4727, 0.25, 0.4831], ["O", "4c", 0.4795, 0.25, 0.7616], ["O", "8d", 0.2195, 0.0341, 0.5022]]}}, "ground_state": {"method": "r²SCAN", "program": "dft", "energy_above_hull_meV_per_atom": 10, "magnetic_order": "none"}, "notes_on_the_results": {"notes": ["The path has a hump, 38% of the way from the crystal to the reference. It may be far smaller or absent on a better path, and another route could be easier. Without the hump, the barrier would be the reference's own height.", "The path has a gap at every point that was calculated.", "The search went on to far references, which take a large shear, or a shift of over 1.2 Å for some atom or 0.56 Å as a root mean square, but any that DFT was given couldn't be relaxed, or changed too far as it relaxed."]}, "run_times": {"this_property": ["r²SCAN relaxation, 8 runs (40 atoms): from 7 s (100 k-points, 2 steps) to 28 s (24 k-points, 20 steps) on 16 vCPUs, summing to 2.0 min.", "r²SCAN single point with band energies, 2 runs (40 atoms, 24 k-points): 14 s (bands at 12 k-points) and 23 s (bands at 36 k-points) on 16 vCPUs (Intel Xeon).", "r²SCAN single point with Berry-phase polarisation, 8 runs (40 atoms, 45 k-points): 17 to 65 s each on 4 vCPUs (Intel Xeon), summing to 4.8 min.", "The learned potential PET-OMat, screening of polarisation-switching paths (40 atoms, 6 paths): 80 s on 4 vCPUs (Intel Xeon).", "r²SCAN single point (40 atoms, 108 k-points): 12 s on 16 vCPUs (Intel Xeon).", "Together these used 70 vCPU-minutes."]}}